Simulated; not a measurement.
{"formula": "CdSiP2", "space_group": "I-42d", "property": "point defect", "of": {"defect": "Li on Cd's site"}, "method": {"name": "HSE06 supercell at one k-point, with the atoms relaxed from where r²SCAN left them after a search in PBEsol, and corrected for its size, with r²SCAN's changes of energy in a larger supercell of 96 atoms", "program": "VASP 6.6.1, with our DFT code for the band gap and the permittivities, and pydefect 0.10.1 for the correction", "known_error": "Only two deep acceptors' levels were checked, which were 0.06 and 0.13 eV deeper than measured; those tests had no larger supercell and no relaxation in the hybrid."}, "notes": ["Charges from +1 to −1 were calculated, in a supercell of 48 atoms whose images lie 10.4 Å apart. There, at one mean-value k-point, away from Γ, VASP relaxed seven defect structures with PBEsol, and then, with r²SCAN, the best at each charge that the defect held. A relaxation stops, often at its first step in the second functional, once it is predicted to gain under 4 meV more in the first or 8 meV in the second, and that gain is counted. One that runs out of steps may have up to 50 meV left. The size correction (after Kumagai and Oba) uses a static permittivity of 11.8 to 12.3 by axis.", "Only the nearest neighbours are listed, so longer bonds may be left out.", "The remaining notes are on the crystal's structure and ground state.", "The gap in r²SCAN is typically 20 to 30% too narrow, by our tests."], "caution": "Some of these results are doubtful; see the notes after them.", "structure": {"cell": {"a": 5.694, "c": 10.482}, "sites": [["Cd", "4a", 0, 0, 0], ["Si", "4b", 0, 0, 0.5], ["P", "8d", 0.2962, 0.25, 0.125]], "relaxed_in": "r²SCAN", "starting_structure": "a calculated one from the Open Quantum Materials Database"}, "values": {"host_band_gap_eV": 2.01, "stable_charges": [0, -1], "transition_levels": [{"charges": "0/-1", "above_valence_band_eV": null, "below_conduction_band_eV": null}]}, "ground_state": {"method": "r²SCAN", "program": "our DFT code", "energy_above_hull_meV_per_atom": 0, "magnetic_order": "none"}, "notes_on_the_results": {"notes": ["VASP then relaxed the perfect cell and two of the defect's structures in HSE06, on the same lattice. The perfect cell's atoms moved by up to 0.01 Å, which gained 0.00 eV, and the defect's structures were given the same moves beforehand. The valence-band top is the perfect cell's highest level, moved by r²SCAN's step from its k-point to the true top, and the gap of 2.0 eV is HSE06's by our DFT code.", "A carrier is widely spread in the hybrid. In so small a cell its exchange with itself and the size correction then make its level too deep, so that isn't settled. In our tests such acceptors came out 0.15 to 0.35 eV deeper than measured.", "With r²SCAN, VASP also relaxed the states that are stable or nearly so in a larger supercell, of 96 atoms whose images lie 13.2 Å apart, and corrected them likewise. That changed their energies by +0.04 eV at 0 and +0.01 eV at −1. HSE06 wasn't run in that cell, and its energies at those charges are given the same changes.", "As the Fermi level rises through the gap, the defect's charge goes from 0 to −1. (0/−1) isn't settled, and came out 0.06 eV above the valence-band top and 1.95 eV below the conduction-band bottom. No positive state was found to be stable in the gap.", "Counting from the valence-band top, the study from r²SCAN's energies, in the same gap, has (0/−1) shallow, about 0.035 eV from the valence-band top by a hydrogen-like model.", "At a charge of −1, it has 4 P at 2.47 Å, where Cd had 4 P at 2.57 Å. At a charge of 0, with one unpaired electron and 39% of the atoms' spin on three P, it has 4 P at 2.47 to 2.50 Å, where Cd had 4 P at 2.57 Å.", "The defect's own relaxation in HSE06 gained 0.01 eV at 0 and 0.00 eV at −1. At a charge of 0 a carrier has a wide orbital, which in so small a cell gains up to 0.13 eV too much by exchange with itself, so it may be bound that much less."]}, "run_times": {"this_property": ["Our DFT code, r²SCAN single point (8 atoms, 75 k-points): 7 s on 4 vCPUs (AMD EPYC).", "Our DFT code, HSE06 single point with band energies (8 atoms, 75 k-points, bands at 3 k-points): 36 s on 16 vCPUs (AMD EPYC).", "Our DFT code, r²SCAN single point with band energies (8 atoms, 5×5×5 k-mesh, bands at 4 k-points): 8 s on 4 vCPUs (AMD EPYC).", "Our DFT code, r²SCAN DFPT Γ-point phonons, permittivity and Born charges with their ground state (8 atoms, 5×5×5 k-mesh, further k-points of its own for the field's response): 20 s on 16 vCPUs (AMD EPYC).", "pydefect, finite-size charge corrections, 10 runs: 2 s each on 4 vCPUs, summing to 20 s.", "Its runs, timed or not, include those on the perfect crystal, and the semilocal search for the defect's structures."]}}